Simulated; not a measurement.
{"material": "amorphous Ge₃₅S₃₅Te₃₀", "family": "infrared chalcogenide glasses", "design": {"base": "S", "second": "Ge", "second_percent": 35, "third": "Te", "third_percent": 30, "fourth": null, "fourth_percent": 0}, "nominal_atomic_percent": {"Ge": 35.0, "S": 35.0, "Te": 30.0}, "method": "One cell of this glass, which learned potentials quenched from the melt and DFT then relaxed. One cell's values scatter about the glass's. The melts were cooled under a load, which was chosen to bring six trial glasses near their measured densities. So fast a quench leaves more disorder than a real glass has, and the composition may really crystallise or unmix. VASP then calculated the cells in r²SCAN+rVV10 at one k-point, without spin. A cell counts as relaxed if no force is over 0.15 eV/Å. A learned potential proposes how the ions follow a strain or a field, and directions in which it slides are pinned. That can leave one cell's modulus a fifth too high. The moduli are Voigt's averages, an upper bound. Neighbours are counted within 0.4 Å of the sum of their covalent radii but not across four-membered rings, and their means are over the atoms. The mean bond length averages each kind of bond's median. The formation energy is from the elements' crystals and molecules, whose runs had their own cutoff and k-meshes, with no correction. The electrons' responses are plain r²SCAN's. The spectrum is of independent electrons on a finer mesh, with the empty bands raised by HSE06's shift. Tauc's line is fitted where α is 100,000 to 400,000 per cm. The index is at 1550 nm, from that spectrum alone. The index leaves out the defects' absorption, below the Tauc gap or under 0.25 eV in r²SCAN. A nearly gapless cell's index can be a fifth from the others'.", "check_against_measurements": {"summary": "Against measurements on chalcogenide films and glasses, this method's mean error, and its root-mean-square error in a change, were: density 3% low and 4% (32 cases, and 1 with no value); Young's modulus 14% low and 20% (32 cases); index 7% high and 11% (18 cases); dielectric constant κ 4% high and 24% (8 cases, and 2 with no value); Tauc gap 22% low and 29% (27 cases). Over amorphous materials of all sorts, they were 1% high and 2% for 50 bond lengths, and 1% high and 13% for 53 coordination numbers. Between like materials the Tauc gap did no better than predicting no change. There were too few cases to judge dielectric constant κ. No formation energy or thermal conductivity was compared.", "properties": {"density": {"bar": "met", "least_change_taken_as_resolved": "10%"}, "Young's modulus": {"bar": "missed, with an error in a change of 20%, against a bar of 13% and 44% for predicting no change", "least_change_taken_as_resolved": "22%"}, "refractive index": {"bar": "missed, with an error in a change of 11%, against a bar of 3.5% and 22% for predicting no change", "least_change_taken_as_resolved": "13%"}, "mean bond length": {"bar": "missed, with an error in a change of 2.7% among films, against a bar of 2% and 22% for predicting no change", "least_change_taken_as_resolved": "4%"}, "mean coordination number": {"bar": "missed, with an error in a change of 13% (15% among films), against a bar of 10% and 69% for predicting no change", "least_change_taken_as_resolved": "17%"}}, "failed": {"Tauc gap, between like materials": "an error in a change of 29%, against a bar of 9% and 24% for predicting no change"}}, "atoms_in_the_cell": {"Ge": 35, "S": 35, "Te": 30}, "density_g_per_cm3": 4.172, "youngs_modulus_gpa": 20.256, "mean_coordination": 2.76, "mean_bond_length_angstrom": 2.456, "formation_energy_ev_per_atom": -0.114, "static_dielectric_constant": 15.54, "refractive_index": 3.131, "tauc_gap_ev": 1.083, "bulk_modulus_gpa": 15.056, "shear_modulus_gpa": 7.939, "electronic_dielectric_constant": 9.042, "hse06_gap_between_levels_at_gamma_ev": 1.079, "failures": [], "structure_from_the_learned_potential": {"cubic_cell_side_angstrom": 14.229, "positions_angstrom": {"Ge": [[1.01, 5.546, 6.679], [12.148, 0.392, 10.565], [5.549, 0.416, 6.242], [14.133, 11.13, 5.652], [9.15, 7.983, 7.429], [5.19, 1.56, 10.551], [13.391, 2.655, 8.5], [8.577, 8.668, 1.855], [5.761, 10.823, 12.309], [1.847, 10.071, 7.103], [3.531, 12.222, 5.058], [2.238, 9.622, 10.645], [9.528, 3.017, 3.832], [14.212, 9.496, 13.971], [10.037, 10.316, 5.28], [12.532, 12.576, 2.976], [1.504, 11.215, 2.445], [7.317, 0.798, 8.088], [13.81, 3.473, 10.802], [11.848, 12.232, 13.07], [5.316, 1.976, 13.863], [0.976, 2.282, 0.536], [9.067, 0.001, 5.408], [11.719, 3.909, 1.39], [2.496, 5.429, 9.739], [4.69, 12.104, 8.226], [3.48, 14.022, 1.846], [8.179, 8.76, 10.736], [10.374, 3.476, 9.623], [4.234, 5.631, 5.023], [6.436, 12.225, 2.018], [0.802, 5.211, 3.037], [8.238, 3.411, 0.587], [7.855, 5.949, 4.673], [3.276, 3.357, 8.166]], "S": [[8.867, 1.866, 2.066], [2.874, 10.32, 4.186], [5.004, 1.453, 1.765], [10.597, 1.603, 5.144], [3.031, 6.495, 6.702], [11.116, 4.526, 3.451], [8.4, 6.366, 2.543], [2.521, 12.413, 7.09], [0.773, 10.372, 9.165], [6.021, 6.987, 5.35], [5.646, 12.151, 5.859], [13.502, 10.457, 3.57], [7.874, 7.249, 9.08], [1.608, 9.233, 1.226], [13.041, 0.446, 8.525], [9.125, 13.742, 7.578], [7.136, 0.671, 4.595], [11.557, 3.619, 7.71], [0.433, 6.027, 8.734], [1.506, 4.286, 11.507], [8.254, 9.825, 6.574], [9.544, 6.253, 6.105], [2.998, 14.141, 4.071], [7.613, 3.754, 4.719], [10.204, 1.492, 10.65], [7.491, 1.934, 13.319], [6.991, 10.61, 10.4], [11.678, 12.469, 10.829], [10.139, 4.343, 14.067], [3.6, 1.256, 9.008], [4.225, 0.736, 12.393], [4.182, 12.034, 1.27], [13.951, 11.719, 13.699], [1.678, 0.059, 0.623], [6.871, 0.146, 10.196]], "Te": [[13.192, 13.6, 5.376], [11.975, 8.226, 0.275], [11.828, 5.137, 11.138], [14.035, 1.242, 12.077], [13.688, 6.49, 4.895], [3.163, 6.307, 2.729], [1.037, 2.815, 6.703], [11.633, 8.372, 8.2], [4.175, 8.08, 9.795], [7.531, 7.353, 12.836], [9.709, 12.318, 3.676], [4.483, 3.138, 5.743], [10.714, 0.011, 0.049], [6.377, 5.219, 1.161], [7.918, 3.5, 8.445], [10.189, 10.251, 13.691], [3.415, 11.771, 11.565], [7.316, 12.339, 13.686], [6.408, 9.67, 2.875], [4.777, 9.496, 7.554], [13.734, 5.504, 0.77], [11.838, 11.077, 7.112], [6.012, 4.063, 10.706], [10.756, 9.194, 10.908], [0.95, 2.64, 3.265], [10.733, 8.638, 3.521], [5.117, 8.516, 13.388], [0.806, 7.977, 12.047], [4.395, 4.343, 13.38], [12.682, 1.395, 1.604]]}}, "structure_relaxed_by_dft": {"cubic_cell_side_angstrom": 14.394, "positions_angstrom": {"Ge": [[1.113, 5.602, 6.738], [12.612, 0.47, 10.846], [5.544, 0.512, 6.34], [14.293, 11.412, 5.831], [9.131, 8.042, 7.386], [5.413, 1.533, 10.689], [13.985, 2.757, 8.783], [8.737, 8.829, 1.808], [5.84, 10.864, 12.389], [1.868, 10.019, 7.086], [3.58, 12.348, 5.153], [2.192, 9.749, 10.852], [9.529, 3.051, 3.891], [14.274, 9.734, 14.363], [10.196, 10.384, 5.338], [12.633, 13.001, 3.403], [1.615, 11.386, 2.482], [7.4, 0.748, 8.101], [13.77, 3.901, 10.972], [11.994, 12.407, 13.399], [5.453, 1.955, 14.016], [1.031, 2.223, 0.785], [9.003, 14.334, 5.353], [11.844, 3.88, 1.481], [2.337, 5.494, 9.833], [4.594, 12.094, 8.37], [3.595, 14.216, 1.883], [8.194, 8.816, 10.69], [10.656, 3.106, 9.364], [4.21, 5.632, 4.894], [6.736, 12.47, 1.899], [0.718, 5.147, 3.108], [8.42, 3.398, 0.562], [7.852, 5.984, 4.603], [4.004, 3.693, 8.32]], "S": [[8.92, 1.878, 2.109], [3.02, 10.458, 4.197], [4.977, 1.626, 1.774], [10.511, 1.603, 5.238], [3.093, 6.616, 6.591], [11.148, 4.536, 3.514], [8.522, 6.473, 2.499], [2.471, 12.457, 7.126], [0.89, 10.387, 9.185], [5.984, 7.042, 5.152], [5.631, 12.347, 6.14], [13.727, 10.906, 3.659], [7.827, 7.323, 9.033], [1.515, 9.303, 1.376], [14.132, 0.545, 9.222], [9.047, 13.711, 7.487], [7.047, 0.612, 4.582], [12.097, 3.147, 7.636], [0.436, 6.274, 8.73], [1.186, 4.923, 11.768], [8.295, 9.89, 6.493], [9.554, 6.351, 6.007], [3.002, 14.25, 4.101], [7.564, 3.791, 4.662], [10.519, 1.093, 10.331], [7.649, 1.863, 13.524], [6.886, 10.6, 10.381], [12.436, 12.666, 11.2], [10.351, 4.275, 14.219], [3.782, 1.515, 9.192], [4.466, 0.64, 12.534], [4.426, 12.282, 1.302], [13.919, 11.949, 0.069], [1.804, 0.056, 0.612], [7.029, 0.07, 10.215]], "Te": [[12.93, 13.772, 5.993], [12.032, 8.357, 0.253], [11.452, 5.148, 10.802], [13.425, 2.022, 12.743], [13.827, 6.421, 4.997], [3.077, 6.149, 2.59], [1.568, 2.973, 7.021], [11.592, 8.336, 8.231], [4.047, 8.022, 10.083], [7.666, 7.421, 12.826], [9.829, 12.414, 3.72], [4.357, 3.116, 5.316], [10.778, 14.36, 0.166], [6.673, 5.33, 1.075], [8.234, 3.346, 8.355], [10.259, 10.404, 13.771], [3.412, 11.795, 11.94], [7.501, 12.394, 13.63], [6.615, 9.928, 2.84], [4.621, 9.438, 7.719], [13.789, 5.556, 0.89], [11.928, 11.196, 7.255], [6.288, 4.039, 10.908], [10.775, 9.316, 10.86], [0.704, 2.564, 3.546], [10.99, 8.88, 3.403], [5.26, 8.564, 13.502], [0.274, 8.537, 12.141], [4.653, 4.335, 13.333], [12.803, 1.368, 1.849]]}}, "run_times": ["melt and quench on a learned NEP in LAMMPS, and an anneal on PET-MAD-S 1.6, 6 runs (100 atoms): 743 to 1,045 s each on 4 vCPUs (Intel Xeon).", "r²SCAN+rVV10 relaxation in VASP, 6 runs (100 atoms): 525 to 1,382 s each on 16 vCPUs (AMD EPYC, Intel Xeon).", "r²SCAN response to a field in VASP, 4 runs (100 atoms): 1,699 to 3,325 s each on 16 vCPUs (AMD EPYC).", "r²SCAN+rVV10 force constants in VASP, 4 runs (100 atoms): 584 to 749 s each on 16 vCPUs (AMD EPYC).", "r²SCAN+rVV10 elastic constants in VASP, 6 runs (100 atoms): 790 to 1,566 s each on 16 vCPUs (AMD EPYC, Intel Xeon).", "HSE06 levels in VASP, 4 runs (100 atoms): 158 to 250 s each on 16 vCPUs (AMD EPYC, Intel Xeon).", "r²SCAN optical spectrum in VASP, 4 runs (100 atoms): 398 to 997 s each on 16 vCPUs (AMD EPYC, Intel Xeon)."]}